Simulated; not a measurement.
{"formula": "CaAg3Zn", "space_group": "I4mm", "property": "optical response and colour of a metal", "method": {"name": "r²SCAN", "program": "dft", "known_error": "In our tests on 21 metals, its reflectance near 633 nm missed the measured one by 4 percentage points in the median, but by 19 to 28 in copper, TiN and AuAl₂, and in an earlier test by 38 in VN."}, "notes": ["The spectrum is that of independent particles, without local fields or spin–orbit coupling. The free electrons' damping isn't calculated, but taken as 0.1 eV. The transitions between bands are smeared by 0.1 eV, and their lifetimes, which would smooth peaks and dips, are left out.", "A reflectance is a flat surface's at normal incidence, and the colour is that of its mirror reflection in daylight. They and ε are means over polarisations. The film is free-standing and has that mean ε, and the sunlight is AM1.5G. The sphere is far smaller than the wavelength, and a value for a range is a mean over photon energy.", "r²SCAN puts the filled d bands of Ag too high, so any transitions from them begin too low, in a true metal by some tenths of an eV.", "The lowest plasmon is taken as the first energy at which ε₁ rises through zero with an ε₂ under 2, or under 5 if that zero is sharp. The strongest peak of energy loss can lie far higher."], "values": {"unscreened_plasma_energy_of_free_electrons_eV": 6.0, "least_unscreened_plasma_energy_over_polarisations_eV": 5.82, "polarisation_of_plasmon_and_onset": "none, as they are those of the mean ε", "lowest_plasmon_eV": 7.98, "interband_onset_eV": null, "reflectance_percent": {"450 nm": 77, "550 nm": 80, "633 nm": 80, "650 nm": 80}, "permittivity_at_633_nm": {"ε1": -16, "ε2": 9.2}, "interband_ε2": {"0.5 eV": 97, "0.75 eV": 44, "1 eV": 28, "1.25 eV": 20, "1.5 eV": 13, "2 eV": 8.1, "3 eV": 2.4, "5 eV": 4.7}, "plasmonic_quality_−ε1/ε2_at_633_nm": 1.8, "colour_CIELAB": {"L*": 92, "a*": -1, "b*": 2, "C*": 2}, "sunlight_absorbed_by_an_opaque_piece_percent": 19, "daylight_through_a_10_nm_film_percent": 41, "width_of_hyperbolic_range_eV": 0.0, "absorption_of_a_small_sphere_in_water_um2_per_um3": {"400 to 700 nm": 32, "700 to 1350 nm": 2.9}, "mean_interband_ε2_from_800_to_2500_nm": 35}, "structure": {"cell": {"a": 4.176, "c": 11.923}, "sites": [["Ca", "2a", 0, 0, 0], ["Ag", "2a", 0, 0, 0.3976], ["Ag", "4b", 0, 0.5, 0.2418], ["Zn", "2a", 0, 0, 0.6091]], "relaxed_in": "r²SCAN", "starting_structure": "a calculated one from the Alexandria database"}, "ground_state": {"method": "r²SCAN", "program": "dft", "energy_above_hull_meV_per_atom": 65, "magnetic_order": "none"}, "notes_on_the_results": {"notes": ["The free electrons' plasma energy is 6.00 eV (5.8 across c and 6.3 along c). The mean ε₁ first rises through zero at 4.06 eV, but with an ε₂ of 2.8 that is too damped to count as a plasmon. With such a loss a zero counts only if its width is under a fifth of its energy, and this one's width is 1.45 eV. The lowest zero that is sharp, or has little loss, is the plasmon at 7.98 eV. By axis, the lowest plasmons are: 7.86 eV (a zero at 4.35 eV is too damped) across c and 3.67 eV along c.", "Up to 8 eV, the mean ε₂ of the transitions between bands has a local peak of 4.6 at 4.9 eV. It is already over 1 at 0.3 eV, the lowest energy that is looked at, so no onset is given. A clear window, in which it stays under 1 just above the plasmon, is looked for only where the plasmon lies under 5 eV.", "At 633 nm, by axis, ε is −16 + 11i across c and −17 + 5.3i along c. Depending on the polarisation, it reflects 77% across c and 87% along c, a contrast of 10 points.", "Between 0.5 and 5 eV, a small sphere of it in water absorbs with its most prominent peak at 3.20 eV, where its cross-section for each volume is 177 μm² per μm³ and ε is −3.3 + 1.1i for the polarisation that absorbs most. The sphere's plasmon needs ε₁ near −3.5 and a small ε₂.", "From 3.67 eV to 4.34 eV, ε₁ is negative for one polarisation and positive for another, and that is the widest of several such stretches. But to count as hyperbolic it has to be larger in size than ε₂ in both, and no such range is 0.05 eV wide. Within that stretch it comes nearest at 3.99 eV, where ε is −0.69 + 3.0i across c and 0.56 + 2.2i along c."]}, "run_times": {"this_property": ["r²SCAN single point with independent-particle optics (5 atoms, 576 k-points, 78 bands, k·p interpolation between the k-points): 86 s on 4 vCPUs (Intel Xeon)."]}}